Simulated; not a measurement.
{"formula": "Li3YbSb2", "space_group": "P-3m1", "property": "orbital make-up of the electronic states", "method": {"name": "r²SCAN, with Löwdin's projections of the states", "program": "our DFT code", "known_error": "In our tests on 61 crystals, our DFT code and VASP agreed within 0.05 eV on a centre and 1 point on a share nine times in ten, but another choice of orbitals often changes a share by 10 to 60% of itself, and typically moves a centre by 0.1 eV, or by 0.3 for an early metal's d and 0.7 for a metal's p."}, "notes": ["Our DFT code projects the states on free atoms' orbitals, made orthogonal by Löwdin's method, and our own script averages over energy, so counts and shares are approximate.", "A shell's centre is the mean energy of the middle 80% of its filled states, over all its element's atoms, and its marks are the means around their 10% and 90% points. Its count includes its share of the bonds, so a formally empty shell has one too.", "Energies are from the Fermi level, and states are counted down to −12 eV, or −17 for Yb 5d, Sb 5s and Sb 5p. A shell may have gaps between its marks, so its centre is a mean and needn't be a level. Weight in a distant band can pull a mark far out, and the centre too.", "Densities of states are of both spins, and are converged to about 5%, except beside narrow peaks and in dips. Those at the Fermi level are averaged over about 0.1 eV, so beside a steep edge they take in its tail.", "The rest of the states lies in shells that aren't named, such as most elements' outer s, or in no orbital, as between the atoms. Most metals' empty p shells aren't projected on, so their neighbours' counts and shares take in part of that weight.", "The d shell of Yb is wide enough to take in part of the neighbours' states, so its weight in the filled states and at the Fermi level can be too high.", "These states are calculated without spin–orbit coupling, which would split Sb 5p and Yb 4f.", "The remaining notes are on the crystal's structure and ground state.", "r²SCAN binds trivalent Yb too weakly, by about 0.6 eV for each Yb atom beyond its usual error, and divalent YbCl₂ by 0.4, in our tests against measurement. It also puts Yb's filled 4f levels too high, which narrows the gap of a compound of divalent Yb or closes it.", "r²SCAN can give a metal moments that are too large, or that the real one lacks, and can choose the wrong order."], "caution": "The crystal's structure or ground state is in some doubt; see the notes after the results.", "values": {"filled_shells": {"Yb 5d": {"electrons_per_atom": 2.0, "centre_eV": null, "lower_mark_eV": null, "upper_mark_eV": -0.6}, "Yb 4f": {"electrons_per_atom": 13.6, "centre_eV": -0.86, "lower_mark_eV": -1.3, "upper_mark_eV": -0.4}, "Sb 5s": {"electrons_per_atom": 1.5, "centre_eV": -8.61, "lower_mark_eV": -9.1, "upper_mark_eV": -7.1}, "Sb 5p": {"electrons_per_atom": 4.2, "centre_eV": -1.69, "lower_mark_eV": -3.1, "upper_mark_eV": -0.5}}, "states_at_the_fermi_level_per_eV_per_atom": 0.73, "mean_states_per_eV_per_atom_in_ranges_from_the_fermi_level": {"−1.5 to 0 eV": 1.96, "−0.3 to 0 eV": 0.67, "0 to 0.3 eV": 0.4, "0 to 1.5 eV": 0.11}, "shares_at_the_fermi_level_percent": {"Yb 4f": 68, "Sb 5p": 26, "Yb 5d": 4, "the rest": 2}, "states_at_the_fermi_level_per_eV_per_atom_of_its_element": {"Yb 5d": 0.17, "Yb 4f": 2.97, "Sb 5s": 0.006, "Sb 5p": 0.57}}, "structure": {"cell": {"a": 4.574, "c": 7.078}, "sites": [["Li", "1a", 0, 0, 0], ["Li", "2d", "1/3", "2/3", 0.1549], ["Yb", "1b", 0, 0, 0.5], ["Sb", "2d", "1/3", "2/3", 0.7473]], "relaxed_in": "r²SCAN", "starting_structure": "a calculated one from the Alexandria database"}, "ground_state": {"method": "r²SCAN", "program": "our DFT code", "energy_above_hull_meV_per_atom": 0, "magnetic_order": "antiferromagnetic", "kind_of_order_is_decided_in_this_method": false}, "notes_on_the_results": {"notes": ["Part of Yb 5d lies far down, among the s bands, which pull its lower mark down to −8.6 eV, and can pull its centre too, which comes out at −2.93 eV, so neither is given as a value.", "Within 1.5 eV of the Fermi level the density of states, per eV and atom and averaged over about 0.1 eV, is highest (6.20) at −0.95 eV. It stays above half of that from −1.08 to −0.83 eV. Unaveraged, it is under 0.002, as in a gap or a very light band, from about +1.12 to +1.62 eV.", "The remaining notes are on the crystal's structure and ground state.", "The magnetic order is undecided, since the lowest states are too close to rank with confidence.", "Spin–orbit coupling takes the ground state's density of states at the Fermi level from 0.73 to 0.90 per eV per atom. So large a change may come from a sharp peak, and is then unreliable."]}, "run_times": {"this_property": ["Our DFT code, r²SCAN single point with density of states (12 atoms, 200 k-points, 1,260-point k-mesh for the density of states, spin-polarised): 3.8 min on 16 vCPUs (Intel Xeon)."]}}